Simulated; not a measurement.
{"formula": "Y2CrAlC", "space_group": "P4/mmm", "property": "electric field gradients and quadrupole couplings", "method": {"name": "r²SCAN", "program": "dft", "known_error": "In our tests on 74 crystals, none a known magnet or with a U, 83 quadrupole couplings lay typically 10% from the measured ones, but small ones can be far off, and in four salts with nearly degenerate d orbitals Fe's Mössbauer splittings were mostly 1.6 to 3 times too large."}, "notes": ["The gradients are for atoms at rest. Vzz is the tensor's principal value of largest size. A coupling is the size of eQVzz/h, for the isotope's tabulated quadrupole moment Q (Stone, IAEA, INDC(NDS)-0833, 2021).", "The gradients are those of the magnetic state, whose order, uneven filling of the orbitals or slight distortion can give a site a gradient or an asymmetry that the structure's symmetry forbids. Where it makes a site's atoms differ, the largest is given. An NQR line leaves out the hyperfine field of that order, which would split it.", "The remaining notes are on the crystal's structure and ground state.", "r²SCAN puts the magnetic metals Cr, Fe and Co too low in energy beside many of their compounds, so one that has been made can seem unstable, most of all where that element is among its competing phases.", "r²SCAN can give a metal moments that are too large, or that the real one lacks, and can choose the wrong order."], "caution": "Some of these results are doubtful; see the notes after them.", "structure": {"cell": {"a": 4.986, "c": 3.919}, "sites": [["Y", "2e", 0, 0.5, 0.5], ["Cr", "1a", 0, 0, 0], ["Al", "1c", 0.5, 0.5, 0], ["C", "1b", 0, 0, 0.5]], "relaxed_in": "r²SCAN", "starting_structure": "a calculated one from the Alexandria database"}, "values": {"sites": {"Y": {"Vzz_1e21_V_per_m2": -14.0, "asymmetry": 0.35}, "Cr": {"Vzz_1e21_V_per_m2": -15.4, "asymmetry": 0.0, "isotope": "53Cr", "quadrupole_coupling_size_MHz": 55.8, "highest_NQR_line_MHz": 27.9}, "Al": {"Vzz_1e21_V_per_m2": -0.69, "asymmetry": 0.0, "Vzz_axis": "along c", "isotope": "27Al", "quadrupole_coupling_size_MHz": 2.45, "highest_NQR_line_MHz": 0.734}, "C": {"Vzz_1e21_V_per_m2": -2.77, "asymmetry": 0.0}}}, "ground_state": {"method": "r²SCAN", "program": "dft", "energy_above_hull_meV_per_atom": 61, "magnetic_order": "antiferromagnetic"}, "notes_on_the_results": {"notes": ["By Löwdin's projections, Al's p orbital along the axis of Vzz holds 0.82 electrons, and the two across it 0.84 each on average. These counts move charge from anions to cations, so they compare only between sites with like neighbours, and to about 0.03 electron. In our tests an imbalance of under 0.2 electron followed the gradient poorly.", "At Y, Cr and C, a coarser mesh of k-points may change the gradient by up to a quarter, or by 0.04 × 10²¹ V/m² where it is small."]}, "run_times": {"this_property": ["r²SCAN single point with electric field gradients, 2 runs (10 atoms, spin-polarised): 25 s (980 k-points) and 31 s (2,106 k-points) on 16 vCPUs (Intel Xeon).", "r²SCAN single point (10 atoms, 448 k-points, spin-polarised): 16 s on 16 vCPUs (Intel Xeon).", "Together these used 19 vCPU-minutes."]}}